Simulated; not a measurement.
{"formula": "La3AgSnSe7", "space_group": "P6_3", "property": "band gap under pressure", "method": {"name": "r²SCAN+rVV10, from cells of slightly less and more volume with the shape and atoms relaxed, at 0 K", "program": "dft", "known_error": "In our tests of r²SCAN on nine mostly stiff crystals without moments, the gap's dE/d ln V was on average 1.0 eV from the measured one and its dE/dP 7 meV per GPa, though a soft crystal's error per GPa can be many times that."}, "notes": ["The slopes leave out spin–orbit coupling, which can change them.", "The remaining notes are on the crystal's structure and ground state.", "r²SCAN+rVV10 puts Cu's and Ag's filled d levels too high, so such a compound's gap is typically 0.6 to 1.1 eV too narrow, and can close."], "caution": "Some of these results are doubtful; see the notes after them.", "structure": {"cell": {"a": 10.839, "c": 6.26}, "sites": [["Ag", "2a", 0, 0, 0], ["La", "6c", 0.1347, 0.3576, 0.4409], ["Sn", "2b", "1/3", "2/3", 0.8586], ["Se", "2b", "1/3", "2/3", 0.2558], ["Se", "6c", 0.0886, 0.5734, 0.6914], ["Se", "6c", 0.1037, 0.2691, 0.9628]], "relaxed_in": "r²SCAN+rVV10", "starting_structure": "a calculated one from the Materials Project"}, "values": {"gap_slope_with_pressure_meV_per_GPa": -37.5, "gap_slope_with_log_volume_eV": 2.08, "least_direct_gap_slope_with_log_volume_eV": 0.78, "hydrostatic_bulk_modulus_GPa": 55.6}, "ground_state": {"method": "r²SCAN+rVV10", "program": "dft", "energy_above_hull_meV_per_atom": 0, "band_gap_eV": 1.71, "band_gap_with_spin_orbit_eV": 1.62, "magnetic_order": "none"}, "notes_on_the_results": {"notes": ["With 2% less and more volume (steps of 0.02 in ln V), and the shape and atoms relaxed, the pressure changes by +1.16 and −1.07 GPa, which is a bulk modulus of 55.6 GPa. Each 1% of volume changes a by 0.33% and c by 0.33%.", "The r²SCAN+rVV10 gap changes by −43 meV when squeezed and by +40 meV when stretched, so dE/d ln V is 2.08 eV and dE/dP is −37.5 meV per GPa.", "The least direct gap changes by −16 meV when squeezed and by +16 meV when stretched, so its dE/d ln V is 0.78 eV and its dE/dP is −14.0 meV per GPa.", "A slope of under 1 eV in the volume is within the method's error, so even its sign is unsure."]}, "run_times": {"this_property": ["r²SCAN+rVV10 relaxation in a fixed cell, 7 runs (24 atoms, 96 k-points): from 52 s (3 steps) to 1.9 min (5 steps) on 16 vCPUs (AMD EPYC), summing to 9.1 min.", "r²SCAN+rVV10 single point with band energies, 3 runs (24 atoms, 36 k-points, bands at 33 k-points): 42 to 48 s each on 16 vCPUs (AMD EPYC), summing to 2.2 min.", "Together these used 3.0 vCPU-hours."]}}